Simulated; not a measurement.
{"formula": "AgIn17Ga11", "space_group": "Cm", "property": "relaxed structure and formation energy", "method": {"name": "r²SCAN", "program": "dft", "known_error": "On alloys and other crystals with few anions or none in our tests, it missed measured formation enthalpies by 0.05 eV per atom and volumes by 1.5% on average. Its competing phases and elements may have used any of our builds. Put on one zero, their energies agreed within 0.13 meV per atom in nine of ten, but about one magnetic run in fifty ended in another state."}, "notes": ["DFT took every step of the relaxation. No distortion of lower symmetry was looked for, except any that an order of spins or orbitals brings, so the crystal may be unstable against one.", "The hull is built from a list of measured and predicted phases of these elements, in the same method. Most of those were relaxed by a learned potential and then loosely by DFT, which in a few left the potential's cell as it was.", "In our tests the cohesive energies of 22 transition metals missed by 0.4 eV per atom on average, and a compound carries its elements' errors in proportion.", "The states at the Fermi level are averaged over about 0.1 eV.", "A label such as In1 counts that element's sites, in the structure's order.", "The formation energy is relative to fcc Ag, tetragonal In and α-Ga.", "Our list of phases has no other structure of this formula, so none was compared."], "caution": "Some of these results are doubtful; see the notes after them.", "structure": {"cell": {"a": 11.237, "b": 14.037, "c": 9.493, "beta": 115.61}, "sites": [["Ag", "2a", -0.0126, 0, -0.0193], ["In", "2a", -0.0842, 0, 0.4809], ["In", "2a", 0.3812, 0, 0.6465], ["In", "2a", 0.4718, 0, 0.3987], ["In", "2a", 0.6331, 0, 0.2103], ["In", "2a", 0.6902, 0, 0.9164], ["In", "4b", 0.128, 0.1139, 0.8428], ["In", "4b", 0.2054, 0.1166, 0.2197], ["In", "4b", 0.1437, 0.1362, 0.5154], ["In", "4b", 0.3595, 0.3098, 0.8726], ["In", "4b", 0.36, 0.2784, 0.5111], ["In", "4b", 0.4858, 0.1945, 0.2337], ["Ga", "2a", 0.7701, 0, 0.6555], ["Ga", "4b", 0.0507, 0.3124, 0.8106], ["Ga", "4b", 0.1205, 0.338, 0.5811], ["Ga", "4b", 0.2024, 0.3099, 0.1185], ["Ga", "4b", 0.4291, 0.4018, 0.2009], ["Ga", "4b", 0.403, 0.098, 0.9317]], "relaxed_in": "r²SCAN", "before_relaxation": {"source": "a calculated one from the Alexandria database", "space_group": "Cm", "cell": {"a": 11.173, "b": 14.738, "c": 9.262, "beta": 114.39}, "sites": [["Ag", "2a", 0, 0, 0], ["In", "2a", 0.0388, 0, 0.5187], ["In", "2a", 0.3814, 0, 0.5907], ["In", "2a", 0.3883, 0, 0.2432], ["In", "2a", 0.6749, 0, 0.245], ["In", "2a", 0.6829, 0, 0.8853], ["In", "4b", 0.1565, 0.1186, 0.8832], ["In", "4b", 0.1806, 0.1377, 0.2416], ["In", "4b", 0.206, 0.176, 0.5847], ["In", "4b", 0.3564, 0.3177, 0.8655], ["In", "4b", 0.3586, 0.3212, 0.474], ["In", "4b", 0.4833, 0.2018, 0.2396], ["Ga", "2a", 0.855, 0, 0.6725], ["Ga", "4b", 0.0288, 0.3064, 0.7323], ["Ga", "4b", 0.1205, 0.4012, 0.5426], ["Ga", "4b", 0.174, 0.3093, 0.0638], ["Ga", "4b", 0.4085, 0.4036, 0.2009], ["Ga", "4b", 0.4319, 0.0928, 0.9307]]}}, "values": {"formation_energy_eV_per_atom": 0.048, "energy_above_hull_meV_per_atom": 65, "cohesive_energy_eV_per_atom": 2.53, "band_gap_eV": 0.0, "states_at_fermi_level_per_eV_per_atom": 0.36, "unenhanced_sommerfeld_coefficient_mJ_per_K2_per_mol_of_atoms": 0.84, "density_g_per_cm3": 6.95, "volume_Å3_per_atom": 23.28, "magnetic_order": "none", "dimensions_of_bonding": 3, "is_polar": true, "nearest_neighbours_Å": {"Ga–Ga": 2.64, "In–Ga": 2.79, "Ag–Ga": 2.81, "In–In": 2.94}, "neighbours": {"Ag": "3 Ga (2 at 2.81 and 1 at 3.00 Å) and 7 In at 2.92 to 3.12 Å", "In1": "3 Ga (1 at 2.79 and 2 at 3.05 Å) and 7 In (3 at 3.10, 2 at 3.21 and 2 at 3.60 Å)", "In2": "4 In (1 at 2.94, 2 at 3.07 and 1 at 3.31 Å) and 4 Ga (2 at 2.95 and 2 at 3.23 Å)", "In3": "3 Ga (2 at 2.91 and 1 at 3.18 Å) and 6 In (1 at 2.94, 1 at 3.05 and 4 at 3.18 Å)", "In4": "4 Ga (2 at 3.01 and 2 at 3.11 Å) and 5 In at 3.05 to 3.25 Å", "In5": "7 Ga at 2.98 to 3.26 Å, 4 In (1 at 3.12, 1 at 3.31 and 2 at 3.41 Å) and 1 Ag at 3.12 Å", "In6": "2 Ga at 2.84 and 2.90 Å, 1 Ag at 2.92 Å and 7 In at 3.20 to 3.71 Å [1 more Ga at 3.64 Å]", "In7": "2 Ga at 2.87 and 3.04 Å, 1 Ag at 3.00 Å and 6 In at 3.18 to 3.42 Å", "In8": "2 Ga at 2.94 and 2.96 Å and 7 In at 3.07 to 3.44 Å", "In9": "7 Ga at 2.93 to 3.48 Å, 1 Ag at 2.99 Å and 5 In at 3.33 to 3.71 Å", "In10": "4 Ga at 3.01 to 3.39 Å and 7 In at 3.16 to 3.68 Å", "In11": "5 Ga at 2.93 to 3.31 Å and 7 In at 3.18 to 3.68 Å", "Ga1": "2 Ga at 2.73 Å, 5 In at 2.79 to 3.25 Å and 1 Ag at 3.00 Å", "Ga2": "3 Ga (1 at 2.64, 1 at 2.67 and 1 at 2.70 Å) and 6 In at 2.90 to 3.26 Å", "Ga3": "2 Ga at 2.64 and 2.73 Å and 6 In at 2.91 to 3.16 Å", "Ga4": "3 Ga (1 at 2.65, 1 at 2.67 and 1 at 3.31 Å) and 7 In at 2.87 to 3.48 Å", "Ga5": "2 Ga at 2.65 and 2.76 Å, 1 Ag at 2.81 Å and 6 In at 2.96 to 3.18 Å", "Ga6": "3 Ga (1 at 2.70, 1 at 2.75 and 1 at 3.31 Å) and 5 In at 2.84 to 3.11 Å"}, "lowest_mixture_of_other_formulas": [{"formula": "In", "space_group": "Cmce", "share_of_atoms": 0.494, "formation_energy_eV_per_atom": -0.019, "lies_below_the_elements_reference": true, "structure_is_by_analogy": true}, {"formula": "Ga", "share_of_atoms": 0.368}, {"formula": "Ag3In8Ga", "space_group": "Pm-3m", "share_of_atoms": 0.138, "formation_energy_eV_per_atom": -0.05, "structure_is_from": "Alexandria"}], "energy_above_that_mixture_meV_per_atom": 65}, "notes_on_the_results": {"notes": ["The crystal's relaxation moved far from the starting structure.", "Started from a learned potential's guess instead, DFT ends with 29 of the 29 atoms over 0.15 Å from the places that are given, by up to 1.47 Å for Ga, in a cell that is strained by up to 7%. That is 59 meV lower for all 29 atoms together, though on another k-mesh.", "No moments survive from a start with parallel spins."]}, "run_times": {"relaxation_and_ground_state": ["The learned potential PET-MAD, first guess at the structure, which DFT may not use (29 atoms): 23 s on 4 vCPUs (Intel Xeon).", "r²SCAN single point, 8 runs (29 atoms): from 9 s (48 k-points, light settings) to 71 s (144 k-points) on 16 vCPUs, summing to 3.7 min.", "r²SCAN relaxation, 6 runs (29 atoms): from 10 s (3×3×3 k-mesh, 2 steps) to 4.8 min (144 k-points, 7 steps) on 16 vCPUs, summing to 13 min.", "r²SCAN single point with band energies (29 atoms, 80 k-points, bands at 127 k-points): 4.8 min on 16 vCPUs (Intel Xeon).", "Together these used 5.7 vCPU-hours."]}}